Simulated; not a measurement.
{"formula": "Ru2Si3", "space_group": "Pbcn", "property": "relaxed structure and ground state", "method": {"name": "r²SCANh", "program": "dft", "in_general": "The crystal is relaxed with density functional theory in a plane-wave PAW code, using r²SCANh, a hybrid of r²SCAN with a tenth of exact exchange, with spin. DFT starts from a learned potential's guess (PET-MAD or PET-OMat) where that lies near the starting structure, and from the starting structure too where the guess goes far. A few collinear magnetic orders are tried wherever a moment survives, and the relaxation keeps the starting symmetry unless such an order lowers it. All this is at 0 K, for perfectly ordered crystals, without zero-point energy, spin–orbit coupling, a Hubbard U or long-range dispersion forces. Here r²SCAN relaxes each crystal first and searches its magnetic orders. r²SCANh then relaxes it again on a coarser k-mesh, and its energy is corrected to the usual mesh by the change that r²SCAN shows between the two. That leaves an error of about 2 meV per atom in an insulator, and up to 20 in a metal. Where both functionals give a crystal no moments and a gap of over 0.15 eV, and r²SCAN shows that the coarser mesh displaces its structure, that is corrected in the same way."}, "structure": {"cell": {"a": 11.042, "b": 8.913, "c": 5.517}, "sites": [["Ru", "4c", 0, 0.04, 0.25], ["Ru", "4c", 0, 0.5762, 0.25], ["Ru", "8d", 0.2456, 0.1878, 0.2368], ["Si", "8d", 0.074, 0.2063, 0.9428], ["Si", "8d", 0.1323, 0.3965, 0.3963], ["Si", "8d", 0.1791, 0.0631, 0.5863]], "relaxed_in": "r²SCANh", "starting_structure": "a calculated one from the Materials Project", "before_relaxation": {"space_group": "Pbcn", "cell": {"a": 11.091, "b": 8.951, "c": 5.543}, "sites": [["Ru", "4c", 0, 0.0399, 0.25], ["Ru", "4c", 0, 0.5762, 0.25], ["Ru", "8d", 0.2456, 0.1878, 0.2369], ["Si", "8d", 0.0741, 0.2056, 0.9418], ["Si", "8d", 0.1321, 0.3962, 0.3963], ["Si", "8d", 0.1797, 0.0628, 0.5868]]}}, "values": {"volume_Å3_per_atom": 13.57, "density_g_per_cm3": 7.01, "formation_energy_eV_per_atom": -0.722, "band_gap_eV": 1.1, "least_direct_gap_eV": 1.1, "magnetic_order": "none"}, "notes_on_the_results": {"notes": ["Relaxed Ru₂Si₃: space group Pbcn, 40 atoms in the primitive cell, 13.57 Å³ per atom, 7.01 g/cm³", "Neighbours: Ru1 has 8 Si at 2.36 to 2.72 Å and 4 Ru (2 at 2.85 and 2 at 3.02 Å). Ru2 has 6 Si (2 at 2.31, 2 at 2.36 and 2 at 2.45 Å) and 4 Ru (2 at 2.98 and 2 at 3.07 Å). Ru3 has 7 Si at 2.34 to 2.51 Å and 4 Ru (3 at 2.98 and 1 at 3.02 Å). Si1 has 5 Ru at 2.36 to 2.57 Å and 3 Si (1 at 2.62, 1 at 2.68 and 1 at 2.78 Å). Si2 has 4 Ru at 2.31 to 2.45 Å and 2 Si at 2.72 and 2.76 Å. Si3 has 5 Ru at 2.34 to 2.72 Å and 4 Si at 2.62 to 2.78 Å.", "Formation energy: −0.722 eV per atom, from hcp Ru (space group P6_3/mmc) and Si (space group Fd-3m).", "Magnetism: no moments. No lower state with moments came from a search in r²SCAN, or from a start with high spins in r²SCANh.", "r²SCAN had relaxed the crystal to 13.72 Å³ per atom.", "Band gap (r²SCANh): 1.10 eV, direct, at Γ. On this structure r²SCAN's gap is 0.66 eV, and direct."]}, "run_times": {"this_calculation": ["The learned potential PET-MAD, first guess at the structure, which DFT may not use (40 atoms): 13 s on 4 vCPUs (AMD EPYC).", "r²SCAN single point, 2 runs (40 atoms): 13 s (18 k-points) and 30 s (16 k-points, spin-polarised) on 4 vCPUs (AMD EPYC).", "r²SCAN single point, 3 runs (40 atoms): from 12 s (90 k-points) to 16 s (96 k-points) on 16 vCPUs (AMD EPYC), summing to 43 s.", "r²SCAN relaxation (40 atoms, 32 k-points, 5 steps): 21 s on 16 vCPUs (AMD EPYC).", "r²SCANh single point (40 atoms, 18 k-points): 45 s on 16 vCPUs (AMD EPYC).", "r²SCANh single point, 2 runs (40 atoms): 30 s (45 k-points) and 1.9 min (18 k-points, spin-polarised) on 32 vCPUs.", "r²SCANh single point (40 atoms, 18 k-points, spin-polarised): 4.0 min on 32 vCPUs (AMD EPYC).", "r²SCANh relaxation (40 atoms, 18 k-points, 6 steps): 2.7 min on 16 vCPUs (Intel Xeon).", "r²SCAN single point with band energies (40 atoms, 54 k-points, bands at 69 k-points): 41 s on 16 vCPUs (AMD EPYC).", "r²SCAN single point with band energies (40 atoms, 54 k-points, bands at 4 k-points): 33 s on 4 vCPUs (Intel Xeon 6975P-C).", "r²SCANh single point with band energies (40 atoms, 45 k-points, bands at 1 k-point): 67 s on 32 vCPUs (AMD EPYC).", "Together these used 5.5 vCPU-hours."]}}